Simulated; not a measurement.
{"title": "Selective deposition: a molecule's loss from a full layer of iPrOH [isopropanol] on amorphous Al₂O₃ with 7.2 OH per nm², by heat", "notation": "A star marks what is bound to the surface. Where an atom or a bond is called the face's, it may be the layer's.", "scope": "Only a few sorts of loss were searched, and “the by-product” is whatever leaves the layer. The molecule's going back as it came isn't among them. A step that takes a proton of the face's was tried only for a molecule with one nearby. No other isomer of what leaves was searched.", "series": [{"series": "Selective deposition: a molecule's loss from a layer of iPrOH [isopropanol] on each surface, by heat", "what_changes": "the surface"}, {"series": "Selective deposition: a molecule's loss from a layer of each inhibitor on amorphous Al₂O₃ with 7.2 OH per nm², by heat", "what_changes": "the inhibitor"}], "method": {"slab": "The slab was cut from a glass that the learned potential PET-MAD-S 1.6 quenched from the melt, and that r²SCAN+rVV10 relaxed to zero stress. Its lower part is held, and carries three split water molecules. That potential placed the water, and annealed the slab, and r²SCAN+rVV10 then chose among several forms. It carries a layer of C₃H₇O from iPrOH, held by O–Al bonds, in place of some of the face's OH (iPrOH + OH* → C₃H₇O* + H₂O), with 4 in the cell, or 3.6 per nm². Learned potentials proposed that packing, and it's full by our own criterion. For each sort of loss up to three molecules were tried, from the half that the potential finds better held (or the nearest pairs, for a disulfide), and the easiest is given. A weaker one may go sooner, and the last ones later. For this record DFT relaxed all but the 52 held atoms of the slab's 147 (Al₃₆C₁₂H₃₈O₆₁), in a periodic cell of 10.36 by 10.70 Å at 90° (1.11 nm²) that is 30 Å high.", "dft": "Plane-wave PAW DFT, with a cutoff of 540 eV (around which the plane waves fade out), the Γ point alone, Gaussian smearing of 0.01 eV and a dipole correction. Each gas is one molecule in a box, at the same cutoff. Structures were converged on r²SCAN+rVV10's own forces, to 0.03 eV/Å unless a doubt says otherwise, by our optimiser, in which a learned potential only chooses the next point. Each energy is then a single point with a search for lower electronic states, magnetic ones included. The values in HSE06-D3(BJ), optB88-vdW, rev-vdW-DF2 and ωB97M-V are such single points on r²SCAN+rVV10's structures, and not those methods' own minima or saddles.", "search_for_reactions": "The sorts of reaction were chosen by rule, from the molecule's groups and the face's sites. Each was searched with the potential PET-MAD (PET-MAD-S 1.6, learned from r²SCAN without spin), with D3(BJ) added, from many conformers at a few sites of each kind, by climbing from half-made bonds and by driving them. DFT followed the likeliest paths of the likeliest sorts, going by their tops and by how firmly their products are held. A product is its own path's, and a lower one may lie at another site. A saddle has a negative curvature in DFT, and was followed down on both sides. No barrier was searched for between the layer and a path's own start. A lower path, or another reaction altogether, may exist.", "warnings": "The optimiser's points go through the program's interface for dynamics, which can warn of a trajectory's energy whenever the search jumps to an unrelated structure. A real change of electronic state at a given structure shows against its single point, and is then listed as a doubt.", "states": "All of these are r²SCAN+rVV10's, unless a key names another method. An atom's number is its place in the cell, and a bonded neighbour is any atom within about 1.3 times the sum of the covalent radii, which at a saddle can be a mere contact. Energies count from the surface before the step, with any arriving gas far away. An imaginary wavenumber is from DFT's curvature along a direction that the optimiser's model gave, so its size is a lower limit. A slab's gap and edges are those of the whole thin slab at its k-points, surface states and underside included, so they aren't the material's own. Where a molecule has no bound empty level, its LUMO is a state of its box. The dipole is the whole cell's, and is positive where its positive end is on top. Lists of vibrations hold the other atoms still, and so can give a smaller imaginary one. Positions are those of the molecule and the atoms that hold it, with the vacuum along +z."}, "known_errors": ["This method's transition states missed our check against measurements: r²SCAN+rVV10 put 18 of 19, mostly of small molecules on silicon and metals, lower against the gas than experiments do, and was off by 0.38 eV on average (76% of their mean size, or 3.7 decades in a rate at 250 °C), and rev-vdW-DF2 by 0.30 eV (59%). A second check judged r²SCAN+rVV10's mean errors by pass marks that we fixed beforehand. Its measurements are mostly of small molecules, and its desorptions mostly of weakly bound ones, near 200 K. The 55 free-energy barriers to desorption from metals were 22% off, mostly too high, which passes, but is no better than guessing one value for all (rev-vdW-DF2 was 30% off, mostly too low, and misses). Without Au and Ag r²SCAN+rVV10's error is 32%, which would miss. The 31 on bare oxides and graphite were 18% off, which passes (rev-vdW-DF2 was 29% off, and misses). The 20 prefactors of desorption were 1.5 decades off, mostly too high, which only just passes, but is no better than guessing one value for all. The 16 free-energy barriers to a first reaction on metals were 26% off, mostly too low, which misses (rev-vdW-DF2 was 26% off, mostly too low, and misses). The 14 free-energy barriers to a layer's decomposition on metals were 51% off, mostly too high, which misses, and is no better than guessing one value for all (rev-vdW-DF2 was 50% off, and misses). The worst was four times too high, in a perfect layer that left its fragments no free site, and 3 more layers gave no value. The 10 chances that a precursor reacts at a collision were 4.2 decades off, too high in 8, which misses, and is no better than guessing one value for all (rev-vdW-DF2 was 4.0 decades off, too high in 8, and misses). About half of those references are our estimates from the dose that saturates a face, whereas the calculation is for its best site. The 12 chances that H₂ or CH₄ reacts at a collision with a metal were 1.6 decades off, too high in 12, which passes (rev-vdW-DF2 was 1.0 decades off, too high in 10, and passes). The 43 full layers' densities were 27% off, which misses. On metals the outcome was right for 42 of 43 molecules that react on heating, and 18 of 27 that leave whole, which misses. Another 5 of its slowest cases hadn't ended. No rate was checked for a precursor of Mo, Ru or Hf, on a native oxide, or for any precursor on a layer.", "Outside the rates, energies are electronic ones, extrapolated to no smearing, with no zero-point, thermal or entropy terms and no spin–orbit coupling. They hold for this slab and coverage, and the slab's size wasn't varied for this case.", "The layer is one small, perfect patch, and its neighbours' rearranging adds noise to every energy. A molecule beside a gap, a step or an earlier loss may go much sooner. One that has made further bonds to the face or to its neighbours, which this layer leaves out, may go much later.", "These are calculated steps on ideal slabs, and no forecast of whether or where a film grows, even where the methods agree. A rule that we built on such steps called 22 of 50 published cases of selective deposition rightly (44%), where always saying “no selectivity” gets 25.", "The Al₂O₃ slab isn't in its lowest form. The values here count from the slab as it was prepared, unless they say otherwise."], "doubts": ["This is one patch of 1.1 nm² of one glass, whose sites differ from each other and from other patches'."], "reactions": [{"sort": "leaving with a proton of the face's", "equation": "C₃H₇O* + H* → iPrOH", "reacting_bonds": {"where_the_path's_search_began": "with the proton of an OH bonded to three Al, for the first molecule that was tried", "bonds_to_form": ["H102–O118"], "bonds_to_break": ["O79–H102"], "bonds_free_to_break_or_stay": ["O118–Al75"]}, "outcome": "One saddle was found on the path.", "values": [{"quantity": "energy of the highest saddle, from the surface before it", "eV": {"HSE06-D3(BJ)": 0.72, "optB88-vdW": 0.72, "ωB97M-V": 0.72}}, {"quantity": "reaction energy with all the products on the surface, from the surface before it", "eV": {"r²SCAN+rVV10": 0.08, "HSE06-D3(BJ)": 0.09, "optB88-vdW": 0.1, "rev-vdW-DF2": 0.11, "ωB97M-V": 0.03}, "agreement": "The slab's 5 methods with dispersion agree on the sign, and span 0.08 eV, about a value near zero."}, {"quantity": "reaction energy with the by-product in the gas, from the surface before it"}, {"quantity": "desorption energy of the by-product, which includes the surface's relaxation afterwards, with no barrier searched for"}], "states": [{"state": "the path's start", "is": "a minimum", "energy_eV": 0.11, "lengths_Å": {"H102–O118": 2.88, "O79–H102": 1.04, "O118–Al75": 1.7}}, {"state": "the saddle", "is": "a saddle", "lengths_Å": {"H102–O118": 1.27, "O79–H102": 1.21, "O118–Al75": 1.82}, "angles_deg": {"O79–H102–O118": 137, "Al75–O118–H102": 79}, "imaginary_wavenumber_per_cm": 1033, "bonded_neighbours_Å": {"Al75": "O90 1.76, O118 1.82, O77 1.83, O107 1.85, O79 2.07, H102 2.00", "O79": "H102 1.21, Al54 1.79, Al63 1.80, Al75 2.07", "H102": "O79 1.21, Al75 2.00", "O118": "C116 1.43, Al75 1.82"}, "bader_charges_e": {"Al75": 2.58, "O79": -1.62, "H102": 0.63, "O118": -1.35}, "gap_eV": {"r²SCAN+rVV10": 4.06, "HSE06-D3(BJ)": 5.09}, "dipole_e_Å": 0.15}, {"state": "the path's end", "is": "a minimum", "energy_eV": 0.08, "lengths_Å": {"H102–O118": 1.0, "O79–H102": 2.19, "O118–Al75": 1.93}, "bonded_neighbours_Å": {"Al75": "O90 1.77, O77 1.84, O79 1.85, O107 1.90, O118 1.93", "O79": "Al54 1.73, Al63 1.76, Al75 1.85", "H102": "O118 1.00", "O118": "H102 1.00, C116 1.46, Al75 1.93"}, "bader_charges_e": {"Al75": 2.59, "O79": -1.72, "H102": 0.65, "O118": -1.29}, "gap_eV": {"r²SCAN+rVV10": 4.13, "HSE06-D3(BJ)": 5.17}, "dipole_e_Å": 0.31}, {"state": "the surface after the step", "is": "a minimum", "bonded_neighbours_Å": {"Al75": "O90 1.77, O77 1.83, O79 1.87, O107 1.87, O67 1.90", "O79": "Al54 1.73, Al63 1.76, Al75 1.87"}, "bader_charges_e": {"Al75": 2.58, "O79": -1.72}, "gap_eV": {"r²SCAN+rVV10": 3.94, "HSE06-D3(BJ)": 4.96}, "band_edges_from_the_vacuum_eV": {"r²SCAN+rVV10": {"highest_filled": -5.7, "lowest_empty": -1.76}, "HSE06-D3(BJ)": {"highest_filled": -6.5, "lowest_empty": -1.54}}, "dipole_e_Å": -0.03, "other_bonds_since_the_reactants": "O67–Al75 formed"}, {"state": "the leaving gas", "is": "a molecule of C₃H₈O", "lengths_Å": {"H102–O118": 0.96}, "bonded_neighbours_Å": {"H102": "O118 0.96", "O118": "H102 0.96, C116 1.43"}, "bader_charges_e": {"H102": 0.55, "O118": -1.11}, "homo_lumo_gap_eV": {"r²SCAN+rVV10": 6.3, "HSE06-D3(BJ)": 6.89}}], "vibrations_at_its_top": {"method": "r²SCAN+rVV10, harmonic, with imaginary wavenumbers written as negative", "moving_atoms": "C3H8AlO2", "zero_point_energy_less_the_reactants_eV": -0.07, "wavenumbers_per_cm": [3111, 3097, 3092, 3089, 3020, 3006, 2975, 1706, 1504, 1481, 1473, 1464, 1400, 1383, 1378, 1351, 1329, 1194, 1157, 1148, 1024, 939, 927, 863, 719, 627, 603, 569, 480, 460, 436, 417, 359, 289, 236, 219, 189, 152, 97, 91, 57, -1008]}, "positions_Å": {"the surface after the step": "Al54 9.90 4.53 13.88; Al63 10.76 1.27 13.67; O67 7.59 2.82 13.43; Al75 8.69 2.53 14.95; O77 9.28 0.80 14.76; O79 10.36 2.89 14.21; O90 8.67 4.26 15.32; O107 7.59 1.68 16.21"}}], "other_sorts_that_were_searched": [{"sort": "loss of an alkene", "equation": "C₃H₇O* → C₃H₆ + O* + H*", "outcome": "The potential ranked it behind those above, so DFT didn't follow it."}], "run_times": ["r²SCAN+rVV10 relaxation, with the learned potential PET-MAD choosing the steps, 2 runs (135 to 147 atoms): 57 to 83 s each on 16 vCPUs (AMD EPYC).", "r²SCAN+rVV10 single point, with a search for lower electronic states, 6 runs (135 to 147 atoms): 41 to 83 s each on 16 vCPUs (AMD EPYC, Intel Xeon).", "search for the step's paths with the learned potential PET-MAD and D3(BJ), 2 runs (147 atoms): 5,361 to 6,988 s each on 32 vCPUs (AMD EPYC, Intel Xeon).", "r²SCAN+rVV10 search for saddles and their ends in the DFT code, with the learned potential PET-MAD choosing the steps (147 atoms): 577 s on 16 vCPUs (AMD EPYC).", "r²SCAN+rVV10 relaxation of a molecule in the DFT code, with the learned potential PET-MAD choosing the steps (12 atoms): 17 s on 8 vCPUs (AMD EPYC).", "r²SCAN+rVV10 single point of a molecule in the DFT code, with a search for lower electronic states (12 atoms): 22 s on 8 vCPUs (AMD EPYC).", "rev-vdW-DF2 single point of a molecule in the DFT code, with a search for lower electronic states (12 atoms): 24 s on 8 vCPUs (AMD EPYC).", "optB88-vdW single point of a molecule in the DFT code, with a search for lower electronic states (12 atoms): 25 s on 8 vCPUs (AMD EPYC).", "HSE06-D3(BJ) single point of a molecule in the DFT code, with a search for lower electronic states (12 atoms): 29 s on 8 vCPUs (AMD EPYC).", "ωB97M-V single point of a molecule in the DFT code, with a search for lower electronic states (12 atoms): 60 s on 8 vCPUs (AMD EPYC).", "rev-vdW-DF2 single point, with a search for lower electronic states (147 atoms): 56 s on 16 vCPUs (Intel Xeon).", "optB88-vdW single point, with a search for lower electronic states (147 atoms): 46 s on 16 vCPUs (AMD EPYC).", "HSE06-D3(BJ) single point, with a search for lower electronic states (147 atoms): 171 s on 16 vCPUs (AMD EPYC).", "ωB97M-V single point, with a search for lower electronic states (147 atoms): 527 s on 16 vCPUs (AMD EPYC).", "rev-vdW-DF2 single points on 3 structures in the DFT code, with a search for lower electronic states (147 atoms): 108 s on 16 vCPUs (AMD EPYC).", "optB88-vdW single points on 3 structures in the DFT code, with a search for lower electronic states (147 atoms): 263 s on 16 vCPUs (Intel Xeon).", "HSE06-D3(BJ) single points on 3 structures in the DFT code, with a search for lower electronic states (147 atoms): 445 s on 16 vCPUs (AMD EPYC).", "ωB97M-V single points on 3 structures in the DFT code, with a search for lower electronic states (147 atoms): 1,393 s on 16 vCPUs (AMD EPYC).", "r²SCAN+rVV10 force constants by finite differences in the DFT code, 6 runs (135 to 147 atoms): 67 to 824 s each on 16 vCPUs (AMD EPYC).", "r²SCAN+rVV10 force constants by finite differences in the DFT code (12 atoms): 191 s on 8 vCPUs (AMD EPYC)."]}